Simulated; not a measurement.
{"title": "As(CH₃)₃(g) → As(CH₃)₂* + CH₃*, at two bonded surface atoms (bare Ga and bare As) on GaAs(110)", "sort": "dissociative adsorption", "process": "epitaxy on GaAs from the vapour, or its doping, pretreatment or contamination", "equation": "As(CH₃)₃(g) → As(CH₃)₂* + CH₃*", "surface": "GaAs(110): unreconstructed, and the face of cleavage rather than the usual one of growth. It is clean. The site is two bonded surface atoms (Ga and As), which are bare. In the equation, * marks a group on the surface.", "molecules": ["trimethylarsine"], "series": [{"series": "dissociative adsorption, as the reaction changes (crystal: GaAs; face: (110); cover of the other sites: none; at two bonded surface atoms (bare Ga and bare As))", "what_changes": "the reaction", "here": "As(CH₃)₃(g) → As(CH₃)₂* + CH₃*"}, {"series": "dissociative adsorption, as the face changes (reaction: As(CH₃)₃(g) → As(CH₃)₂* + CH₃*; crystal: GaAs; cover of the other sites: none)", "what_changes": "the face", "here": "(110), at two bonded surface atoms (bare Ga and bare As)"}, {"series": "dissociative adsorption, as the crystal changes (reaction: As(CH₃)₃(g) → As(CH₃)₂* + CH₃*; face: (110); cover of the other sites: none; site: two bonded surface atoms)", "what_changes": "the crystal", "here": "GaAs, at two bonded surface atoms (bare Ga and bare As)"}], "method": {"slab": "The slab has 5 atomic layers, and was built at the bulk's r²SCAN+rVV10 lattice constants. Its lowest layer is held, as is the underside's ending of H. The top's reconstruction and cover were chosen, and weren't tested against others. For this record DFT relaxed all but the 24 held atoms of the slab's 72 (Ga₃₀As₃₀H₁₂), in a periodic cell of 11.98 by 11.30 Å at 90° (1.35 nm²) that is 27.5 Å high.", "dft": "Plane-wave PAW DFT in our DFT code, with a cutoff of 510 eV (around which the plane waves fade out), a 2×2 mesh of k-points shifted from Γ by 0.5 and 0.5 of a step, Gaussian smearing of 0.02 eV and a dipole correction. Each gas is one molecule in a box, at the same cutoff. Structures were converged on r²SCAN+rVV10's own forces, to 0.03 eV/Å unless a doubt says otherwise, by our optimiser, in which a learned potential only chooses the next point. Each energy is then a single point with a search for lower electronic states, magnetic ones included. The values in HSE06-D3(BJ), rev-vdW-DF2 and RPBE are such single points on r²SCAN+rVV10's structures, and not those methods' own minima or saddles. RPBE has no dispersion term, so can put a state that dispersion binds, as it does a large adsorbed molecule, far too high. The values on a finer k-mesh are single points on the same structures. VASP 6.6.1 repeated r²SCAN+rVV10's single points, with its own PAW datasets and a cutoff of 600 eV.", "search": "Paths were searched with the potential PET-MAD (PET-MAD-S 1.6, learned from r²SCAN without spin), with D3(BJ) added. From 2 choices of reacting atoms it relaxed 103 poses with the bonds half made, tried to climb from 18 of them to saddles, and drove the bonds from 10 other starts, and found 16 paths, repeats included. The choices were of these sorts: As(CH₃)₂ goes to the Ga atom and CH₃ to the As atom; As(CH₃)₂ goes to the As atom and CH₃ to the Ga atom. 3 of the lowest paths were then tried in DFT. The record gives one that runs downhill from the gas if there is one, and otherwise the lowest, preferring those without side reactions. Each saddle has a negative curvature in DFT, and was followed down on both sides. A lower path, or another reaction altogether, may exist. Any barrier between the gas and the path's start wasn't searched for in DFT.", "zero_point_terms": "They are harmonic, from the vibrations of 19 atoms at and around the reacting bonds, with all the others held. Each is for r²SCAN+rVV10's own states, and needn't suit a method whose value is between others.", "warnings": "The optimiser's points go through the program's interface for dynamics, which can warn of a trajectory's energy whenever the search jumps to an unrelated structure. A real change of electronic state at a given structure shows against its single point, and is then listed as a doubt."}, "known_errors": ["This sort of step missed our check against measurements. Against 3 measured activation energies of hydrides' and HCl's sticking on Si(001) and Ge(001), with zero-point terms added and the lowest of our mechanisms for each, r²SCAN+rVV10 was off by 0.33 eV on average (98% of their mean size), and too low in each. On the same structures the error was 0.26 eV (77%) in HSE06-D3(BJ), 0.21 eV (62%) in rev-vdW-DF2, 0.19 eV (57%) in RPBE. An apparent activation energy of sticking is only a rough measure of the saddle's energy from the gas.", "In 94 random steps of this kind, a second search with two to four times the tries found a path more than 0.1 eV lower, or one with no barrier, in 6, where barriers averaged 1.0 eV. Six slower ones hadn't ended, and neither search can find a mechanism that wasn't among its routes.", "On our structures, mostly of non-metals, VASP's single points repeated 133 of r²SCAN+rVV10's barriers to 0.008 eV on average (1% of their mean size), and 159 reaction energies to 0.012 eV (1%). A finer k-mesh moved such values by under 0.01 eV on average (under 1%), and by 0.17 eV at most.", "Energies are electronic ones, extrapolated to no smearing, with no zero-point, thermal or entropy terms and no spin–orbit coupling. They hold for this slab and coverage, and the slab's size wasn't varied for this case."], "doubts": ["Some of these results are doubtful; see the notes after them."], "reacting_bonds": {"site_and_mechanism": "As(CH₃)₂ goes to the As atom and CH₃ to the Ga atom", "bonds_to_form": ["As73–As2", "C74–Ga5"], "bonds_to_break": ["As73–C74"]}, "outcome": "One saddle was found on the path.", "values": [{"quantity": "barrier", "definition": "The energy of the saddle less that of the adsorbed complex. The path itself starts 0.85 eV above the latter, and no barrier between those two was calculated.", "eV": null}, {"quantity": "saddle's energy from the gas", "definition": "The energy of the saddle less that of the reactants apart. It's negative where the saddle lies below the gas's level.", "eV": null}, {"quantity": "reverse barrier", "definition": "The energy of the saddle less that of the path's end.", "eV": null}, {"quantity": "adsorption energy", "definition": "The energy of the adsorbed complex less that of the reactants apart. It's negative where the gas binds, before it reacts. Only places near the reacting sites were searched.", "eV": {"r²SCAN+rVV10": -1.19, "HSE06-D3(BJ)": -1.42, "rev-vdW-DF2": -0.94, "RPBE": -0.17, "r²SCAN+rVV10 on a finer k-mesh": -1.19, "r²SCAN+rVV10 in VASP": -1.21}, "agreement": "The slab's 3 methods with dispersion agree on the sign, and span 0.48 eV, or 40% of r²SCAN+rVV10's value. RPBE, without dispersion, has the same sign as r²SCAN+rVV10.", "zero_point_term_to_add_eV": {"r²SCAN+rVV10": 0.06}}, {"quantity": "reaction energy", "definition": "The energy of the path's end less that of the reactants apart. It's negative where the step releases energy. The product is the minimum in which this path ends, and may not be the lowest.", "eV": {"r²SCAN+rVV10": -1.04, "HSE06-D3(BJ)": -1.3, "rev-vdW-DF2": -0.86, "RPBE": 0.11, "r²SCAN+rVV10 on a finer k-mesh": -1.04, "r²SCAN+rVV10 in VASP": -1.06}, "agreement": "The slab's 3 methods with dispersion agree on the sign, and span 0.44 eV, or 42% of r²SCAN+rVV10's value. RPBE, without dispersion, has the opposite sign to r²SCAN+rVV10.", "zero_point_term_to_add_eV": {"r²SCAN+rVV10": 0.0}}, {"quantity": "reaction energy to the lowest product found", "definition": "The same equation's energy, to the lowest product of a separate search over sites and conformers, which a learned potential proposed and DFT relaxed. No path to that product was calculated. This case's series take this value. Its route or site, before it relaxed: As(CH₃)₂ goes to the As atom and CH₃ to the Ga atom. In it As2 is bonded to Ga4, As73, Ga14 and Ga5; Ga5 is bonded to C74, As3, As17 and As2; As73 is bonded to C82, C78 and As2; C74 is bonded to H75, H77, H76 and Ga5.", "eV": {"r²SCAN+rVV10": -1.15, "HSE06-D3(BJ)": -1.43, "rev-vdW-DF2": -0.96, "RPBE": -0.03, "r²SCAN+rVV10 on a finer k-mesh": -1.15, "r²SCAN+rVV10 in VASP": -1.17}, "agreement": "The slab's 3 methods with dispersion agree on the sign, and span 0.47 eV, or 41% of r²SCAN+rVV10's value."}], "notes": ["No rate is given, since the barrier or the vibrations that were calculated don't support one."], "states": {"about": "All of these are r²SCAN+rVV10's, unless a key names another method. An atom's number is its place in the cell, and a bonded neighbour is any atom within about 1.3 times the sum of the covalent radii, which at a saddle can be a mere contact. Energies count from the surface before the step, with any arriving gas far away. An imaginary wavenumber is from DFT's curvature along a direction that the optimiser's model gave, so its size is a lower limit. A slab's gap and edges are those of the whole thin slab at its k-points, surface states and underside included, so they aren't the material's own. Those points omit Γ, so they can overstate even the slab's gap, and serve only to compare states. Where a molecule has no bound empty level, its LUMO is a state of its box. The dipole is the whole cell's, and is positive where its positive end is on top.", "in_order": [{"state": "the surface before the step", "is": "a minimum", "bonded_neighbours_Å": {"As2": "Ga5 2.42, Ga4 2.42, Ga14 2.47", "Ga5": "As17 2.41, As2 2.42, As3 2.42"}, "bader_charges_e": {"As2": -0.63, "Ga5": 0.68}, "gap_eV": {"r²SCAN+rVV10": 1.73, "HSE06-D3(BJ)": 2.11}, "band_edges_from_the_vacuum_eV": {"r²SCAN+rVV10": {"highest_filled": -5.48, "lowest_empty": -3.75}, "HSE06-D3(BJ)": {"highest_filled": -5.66, "lowest_empty": -3.54}}, "dipole_e_Å": -0.12}, {"state": "the arriving gas", "is": "a molecule of AsC₃H₉", "lengths_Å": {"As73–C74": 1.97}, "bonded_neighbours_Å": {"As73": "C74 1.97, C78 1.97, C82 1.97", "C74": "H75 1.09, H77 1.09, H76 1.09, As73 1.97"}, "bader_charges_e": {"As73": 0.88, "C74": -0.3}, "homo_lumo_gap_eV": {"r²SCAN+rVV10": 5.57, "HSE06-D3(BJ)": 5.7}}, {"state": "the adsorbed complex", "is": "a minimum off the path, the lowest that was found with the gas whole, which may lie at another site", "energy_eV": -1.19, "lengths_Å": {"As73–C74": 1.94, "As73–Ga6": 2.57, "As73–As3": 3.57}, "bonded_neighbours_Å": {"As3": "Ga5 2.41, Ga15 2.43, Ga6 2.46", "Ga6": "As18 2.44, As1 2.46, As3 2.46, As73 2.57", "As73": "C78 1.94, C82 1.94, C74 1.94, Ga6 2.57", "C74": "H75 1.09, H77 1.09, H76 1.09, As73 1.94"}, "bader_charges_e": {"As3": -0.69, "Ga6": 0.71, "As73": 0.87, "C74": -0.33, "sum over the atoms from the gas": 0.2}, "gap_eV": {"r²SCAN+rVV10": 1.77, "HSE06-D3(BJ)": 2.16}, "dipole_e_Å": 0.58, "other_bonds_since_the_reactants": "Ga6–As73 formed"}, {"state": "the path's start", "is": "a minimum", "energy_eV": -0.34, "lengths_Å": {"As73–As2": 3.81, "C74–Ga5": 3.19, "As73–C74": 1.97}}, {"state": "the saddle", "is": "a saddle", "energy_eV": 1.38, "lengths_Å": {"As73–As2": 3.03, "C74–Ga5": 2.1, "As73–C74": 2.75}, "angles_deg": {"C74–As73–As2": 72, "As73–C74–Ga5": 79}, "imaginary_wavenumber_per_cm": 210, "bonded_neighbours_Å": {"As2": "Ga4 2.40, Ga14 2.43, Ga5 2.44, As73 3.03", "Ga5": "C74 2.10, As2 2.44, As3 2.46, As17 2.47", "As73": "C82 1.96, C78 1.97, As2 3.03", "C74": "H77 1.09, H76 1.09, H75 1.10, Ga5 2.10"}, "bader_charges_e": {"As2": -0.71, "Ga5": 0.88, "As73": 0.89, "C74": -0.43, "sum over the atoms from the gas": 0.01}, "gap_eV": {"r²SCAN+rVV10": 0.66, "HSE06-D3(BJ)": 1.06}, "dipole_e_Å": 0.63}, {"state": "the path's end", "is": "a minimum", "energy_eV": -1.04, "lengths_Å": {"As73–As2": 2.45, "C74–Ga5": 1.98, "As73–C74": 4.65}, "bonded_neighbours_Å": {"As2": "Ga4 2.45, Ga14 2.46, Ga5 2.55, As73 2.45", "Ga5": "C74 1.98, As3 2.45, As17 2.47, As2 2.55", "As73": "C78 1.97, C82 1.97, As2 2.45", "C74": "H75 1.09, H76 1.09, H77 1.09, Ga5 1.98"}, "bader_charges_e": {"As2": -0.59, "Ga5": 0.93, "As73": 0.61, "C74": -0.39, "sum over the atoms from the gas": -0.26}, "gap_eV": {"r²SCAN+rVV10": 1.76, "HSE06-D3(BJ)": 2.15}, "dipole_e_Å": 0.27}]}, "structures": {"about": "Positions in Å of the reacting groups and the atoms that hold them, with the vacuum along +z. The slab is periodic in its plane, so two bonded atoms may be printed a cell apart. The minima and saddles are r²SCAN+rVV10's.", "the path's start": "As2 3.98 1.13 15.49; As3 8.00 1.14 15.50; Ga4 2.00 2.33 14.81; Ga5 5.99 2.33 14.86; Ga14 3.99 -0.05 13.32; As17 5.99 4.16 13.27; As73 5.77 2.47 18.58; C74 6.01 4.11 17.51; H75 5.26 4.14 16.71; H76 5.86 5.00 18.12; H77 7.01 4.14 17.08; C78 6.77 3.10 20.15; H79 6.64 2.39 20.97; H80 7.83 3.15 19.90; H81 6.42 4.08 20.47; C82 3.97 2.90 19.24; H83 3.70 2.21 20.04; H84 3.93 3.93 19.61; H85 3.25 2.79 18.42", "the saddle": "As2 3.98 1.25 15.31; As3 8.01 1.15 15.48; Ga4 1.92 2.37 14.80; Ga5 6.02 2.57 15.22; Ga14 3.98 -0.10 13.29; As17 6.01 4.13 13.31; As73 5.48 1.11 17.94; C74 5.70 3.68 16.97; H75 5.30 4.50 16.35; H76 4.92 3.54 17.72; H77 6.63 3.98 17.44; C78 6.57 2.04 19.28; H79 6.67 1.30 20.09; H80 7.56 2.25 18.88; H81 6.11 2.94 19.68; C82 3.78 1.31 18.89; H83 3.94 0.97 19.92; H84 3.45 2.34 18.91; H85 3.03 0.70 18.40", "the path's end": "As2 4.09 1.34 15.18; As3 7.99 1.11 15.50; Ga4 1.87 2.32 14.87; Ga5 6.19 2.78 15.38; Ga14 4.02 -0.07 13.17; As17 6.01 4.12 13.32; As73 4.45 -0.55 16.70; C74 6.01 3.82 17.05; H75 5.91 4.88 16.83; H76 5.13 3.50 17.61; H77 6.89 3.67 17.67; C78 5.07 0.42 18.29; H79 5.18 -0.31 19.09; H80 6.05 0.87 18.08; H81 4.36 1.19 18.59; C82 2.62 -0.92 17.34; H83 2.68 -1.77 18.03; H84 2.21 -0.05 17.86; H85 1.97 -1.17 16.51"}, "notes_on_the_results": {"doubts": ["The path's start lies 0.85 eV above the adsorbed complex. No path up to it was converged, so a higher saddle may lie there. Or a much easier way may start from that complex.", "Another proposed path, which might be lower, came to nothing in DFT. A fragment took another site first."]}, "run_times": ["relaxations with the learned potential PET-MAD and D3(BJ) (72 atoms): 32 s on 8 vCPUs (AMD EPYC).", "search for the step's paths with the learned potential PET-MAD and D3(BJ) (85 atoms): 2,594 s on 16 vCPUs (Intel Xeon).", "r²SCAN+rVV10 relaxation in our DFT code, with the learned potential PET-MAD choosing the steps, 5 runs (72 to 85 atoms): 72 to 407 s each on 16 vCPUs (AMD EPYC, Intel Xeon).", "r²SCAN+rVV10 single point in our DFT code, with a search for lower electronic states, 8 runs (72 to 85 atoms): 143 to 361 s each on 16 vCPUs (AMD EPYC, AMD EPYC 9755, Intel Xeon).", "r²SCAN+rVV10 relaxation of a molecule in our DFT code, with the learned potential PET-MAD choosing the steps (13 atoms): 40 s on 8 vCPUs (AMD EPYC).", "r²SCAN+rVV10 single point of a molecule in our DFT code, with a search for lower electronic states, 2 runs (13 atoms): 23 to 48 s each on 8 vCPUs (AMD EPYC, Intel Xeon).", "r²SCAN+rVV10 search for saddles and their ends in our DFT code, with the learned potential PET-MAD choosing the steps (85 atoms): 9,432 s on 16 vCPUs (Intel Xeon).", "search for the lowest product with the learned potential PET-MAD and D3(BJ) (85 atoms): 197 s on 16 vCPUs (Intel Xeon).", "rev-vdW-DF2 single point in our DFT code, with a search for lower electronic states, 2 runs (72 to 85 atoms): 94 to 117 s each on 16 vCPUs (AMD EPYC).", "RPBE single point in our DFT code, with a search for lower electronic states, 2 runs (72 to 85 atoms): 90 to 109 s each on 16 vCPUs (AMD EPYC).", "HSE06-D3(BJ) single point in our DFT code, with a search for lower electronic states (85 atoms): 28 s on one H100.", "ωB97M-V single point in our DFT code, with a search for lower electronic states (85 atoms): 72 s on one H100.", "r²SCAN+rVV10 single point in our DFT code, with a search for lower electronic states, 2 runs (72 to 85 atoms): 339 to 382 s each on 32 vCPUs (Intel Xeon, Intel Xeon 6975P-C).", "rev-vdW-DF2 single point of a molecule in our DFT code, with a search for lower electronic states (13 atoms): 28 s on 8 vCPUs (Intel Xeon).", "RPBE single point of a molecule in our DFT code, with a search for lower electronic states (13 atoms): 28 s on 8 vCPUs (Intel Xeon).", "HSE06-D3(BJ) single point of a molecule in our DFT code, with a search for lower electronic states (13 atoms): 36 s on 8 vCPUs (Intel Xeon).", "HSE06-D3(BJ) single point in our DFT code, with a search for lower electronic states (72 atoms): 21 s on one H200.", "rev-vdW-DF2 single points on 3 structures in our DFT code, with a search for lower electronic states (85 atoms): 662 s on 16 vCPUs (AMD EPYC 9755).", "RPBE single points on 3 structures in our DFT code, with a search for lower electronic states (85 atoms): 436 s on 16 vCPUs (Intel Xeon 6975P-C).", "HSE06-D3(BJ) single points on 3 structures in our DFT code, with a search for lower electronic states (85 atoms): 83 s on one H100.", "r²SCAN+rVV10 single points on 3 structures in our DFT code, with a search for lower electronic states (85 atoms): 954 s on 32 vCPUs (Intel Xeon).", "r²SCAN+rVV10 force constants by finite differences in our DFT code, 4 runs (72 to 85 atoms): 669 to 5,155 s each on 16 vCPUs (AMD EPYC, AMD EPYC 9755, Intel Xeon 6975P-C, Intel Xeon Platinum 8488C).", "r²SCAN+rVV10 force constants by finite differences in our DFT code (13 atoms): 322 s on 8 vCPUs (Intel Xeon)."]}